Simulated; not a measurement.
{"formula": "BaIr2Si2", "space_group": "P2_1/c", "property": "pair of antisites", "of": {"defect": "Ir and Si on each other's sites", "charge": 0}, "method": {"name": "r²SCAN supercell, relaxed in a fixed cell", "program": "dft", "known_error": "It wasn't checked against measurement; in our tests larger cells changed it by up to 0.52 eV, and may change it by more where the two atoms aren't neighbours or leave their sites."}, "notes": ["Two nearby atoms of unlike elements, from among Ba, Ir and Si, were exchanged in a supercell of 60 atoms that repeats every 10.2 Å, and all atoms were relaxed in the fixed cell.", "An element's sites are numbered in the order in which the structure lists them.", "The values leave out spin–orbit coupling."], "structure": {"cell": {"a": 7.922, "b": 6.726, "c": 7.725, "beta": 91.83}, "sites": [["Ba", "4e", 0.2345, 0.1175, 0.497], ["Ir", "4e", 0.1377, 0.6671, 0.6705], ["Ir", "4e", 0.3788, 0.6046, 0.3858], ["Si", "4e", 0.0736, 0.5801, 0.3718], ["Si", "4e", 0.4366, 0.6489, 0.6864]], "relaxed_in": "r²SCAN", "starting_structure": "a calculated one from the Materials Project"}, "values": {"energy_to_exchange_two_nearby_atoms_eV": 3.59}, "ground_state": {"method": "r²SCAN", "program": "dft", "energy_above_hull_meV_per_atom": 0, "magnetic_order": "none"}, "notes_on_the_results": {"notes": ["The cheapest pair that stays exchanged is Ir1–Si1 (2.42 Å), whose exchange takes 3.59 eV.", "The mean distance to the atoms that were nearest to each site goes from 2.38 to 2.42 Å with Si on Ir1's site (1 Ir and 3 Si, which end at 2.28 to 2.58 Å) and from 2.43 to 2.49 Å with Ir on Si1's site (2 Si and 3 Ir, which end at 2.28 to 2.65 Å).", "A learned potential (PET-OMat) gave DFT its first guesses, and found no other low minimum by pushing the atoms around this pair, leaving aside any in which it goes back. Also relaxed: Ir1–Si1 (2.37 Å), 0.05 eV higher; Ir1–Si2 (2.37 Å), 0.51 eV higher; Ir2–Si2 (2.32 Å), 0.60 eV higher; Ir2–Si1 (2.42 Å), 0.68 eV higher; Ir2–Si2 (2.37 Å), 1.17 eV higher; Ba–Ir1 (4.01 Å) from its first guess, 3.15 eV higher; Ba–Ir1 (4.01 Å) from a pushed guess, 3.72 eV higher. Part of that comparison is only on the relaxation's coarser k-points. Ba–Si2 (3.43 Å), Ba–Ir1 (3.50 Å), Ba–Ir1 (3.41 Å), Ba–Ir1 (3.24 Å), Ba–Ir2 (3.58 Å), Ba–Si2 (3.52 Å), Ba–Ir2 (3.51 Å), Ba–Ir2 (3.68 Å), Ba–Si2 (3.39 Å), Ba–Si1 (3.36 Å), Ba–Si1 (3.47 Å), Ba–Si1 (3.70 Å), Ba–Si1 (3.49 Å) and Ba–Ir1 (3.99 Å) don't count, since on relaxing one of the two atoms goes back to its own site. Further pairs were relaxed only with that potential, which puts Ba–Ir2 (3.74 Å), Ba–Si2 (3.81 Å), Ba–Si2 (4.16 Å) and Ba–Si1 (3.94 Å) higher, though it can misrank them."]}, "run_times": {"this_property": ["The learned potential PET-OMat, relaxations of a supercell with an antisite pair, 2 runs (60 atoms): 64 s (21 defect positions) and 68 s (4 defect positions) on 16 vCPUs.", "r²SCAN relaxation in a fixed cell, 24 runs (60 atoms, 18 k-points): from 53 s (5 steps) to 9.5 min (37 steps) on 16 vCPUs (Intel Xeon), summing to 84 min.", "r²SCAN single point, 48 runs: from 54 s (20 atoms, 432 k-points) to 6.6 min (60 atoms, 144 k-points) on 16 vCPUs, summing to 2.0 h.", "r²SCAN single point (20 atoms, 54 k-points): 27 s on 4 vCPUs (Intel Xeon).", "Together these used 54 vCPU-hours.", "Its runs, timed or not, include those on the perfect crystal."]}}